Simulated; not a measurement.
{"formula": "Zr2S2IBr", "space_group": "Pmm2", "property": "band gap", "method": {"name": "HSE06, without phonons or spin–orbit coupling, but for the values that name the coupling", "program": "dft", "known_error": "In our tests HSE06 closed several narrow gaps, of up to 0.3 eV, and an optical one of 0.75 eV. A zero can also be false where the real crystal has a lower symmetry."}, "notes": ["The calculation keeps the crystal's symmetry, so it could miss a gap that needs orbitals or charges to order, or atoms to pair."], "caution": "The crystal's structure or ground state is in some doubt; see the notes after the results.", "values": {"band_gap_eV": 0.0, "band_gap_with_spin_orbit_eV": 0.0}, "structure": {"cell": {"a": 3.79, "b": 5.061, "c": 8.135}, "sites": [["Zr", "1a", 0, 0, 0], ["Zr", "1d", 0.5, 0.5, 0.1934], ["S", "1b", 0, 0.5, 0.9759], ["S", "1c", 0.5, 0, 0.2161], ["I", "1b", 0, 0.5, 0.4679], ["Br", "1c", 0.5, 0, 0.7561]], "relaxed_in": "r²SCAN+rVV10", "starting_structure": "a calculated one from the Open Quantum Materials Database"}, "ground_state": {"method": "r²SCAN+rVV10", "program": "dft", "energy_above_hull_meV_per_atom": 2, "band_gap_eV": 0.0, "band_gap_with_spin_orbit_eV": 0.0, "magnetic_order": "none"}, "notes_on_the_results": {"notes": ["When HSE06 is made self-consistent with spin–orbit coupling, there is still no gap.", "The remaining notes are on the crystal's structure and ground state.", "The crystal's relaxation moved far from the starting structure."]}, "run_times": {"this_property": ["HSE06 single point with band energies (6 atoms, 108 k-points, bands at 10 k-points): 36 s on 16 vCPUs (Intel Xeon).", "r²SCAN+SOC single point with band energies (6 atoms, 180 k-points, with a search for the band edges over many further k-points): 19 s on 16 vCPUs (Intel Xeon).", "HSE06+SOC single point with band energies (6 atoms, 108 k-points, bands at 2 k-points): 2.5 min on 16 vCPUs (Intel Xeon).", "r²SCAN single point, 2 runs (6 atoms): 6 s (60 k-points) and 25 s (560 k-points) on 4 vCPUs (Intel Xeon).", "r²SCAN single point with band energies (6 atoms, 288 k-points, bands at 250 k-points): 4 s on 16 vCPUs (AMD EPYC).", "Together these used 59 vCPU-minutes."]}}